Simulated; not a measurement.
{"formula": "SrAlO(BO3)", "space_group": "Pccn", "property": "vacancy", "of": {"defect": "Sr vacancy", "charge": 0}, "method": {"name": "r²SCAN supercell, relaxed in a fixed cell", "program": "dft", "known_error": "In 25 pure metals the vacancy's energy was 0.3 eV from the measured one on average and up to 1.1 eV off, and five vacancies other than O's in compounds with a gap were 0.2 to 1.1 eV too low; no alloy or metallic compound was checked, and of magnetic compounds only two oxides, whose O vacancies were 0.3 and 0.9 eV too high."}, "notes": ["It is in a supercell of 112 atoms that repeats every 10.6 Å.", "In the compound the chemical potential of Sr is at most its element's, and wherever it is lower, the vacancy costs less by as much.", "Only the neutral defect was calculated, though in a crystal with a gap a charged one may cost less.", "The remaining notes are on the crystal's structure and ground state.", "The gap in r²SCAN is typically 20 to 30% too narrow, by our tests."], "caution": "Some of these results are doubtful; see the notes after them.", "structure": {"cell": {"a": 8.894, "b": 14.256, "c": 5.799}, "sites": [["Sr", "8e", 0.081, 0.1508, 0.2102], ["Al", "8e", 0.2091, 0.5712, 0.6282], ["B", "8e", 0.0977, 0.0873, 0.7136], ["O", "8e", 0.0262, 0.5384, 0.7188], ["O", "8e", 0.1164, 0.1801, 0.7629], ["O", "8e", 0.1965, 0.6244, 0.3571], ["O", "8e", 0.2093, 0.0429, 0.5856]], "relaxed_in": "r²SCAN", "starting_structure": "a calculated one from the Materials Project"}, "values": {"formation_energy_with_its_atom_put_in_its_element_eV": 10.34, "the_same_with_no_atom_moved_eV": 11.04, "element_as": "fcc Sr (space group Fm-3m, ferromagnetic in r²SCAN, unlike the real metal; the moments lower that metal by about 8 meV per Sr atom)", "change_of_net_moment_muB": 2.0}, "ground_state": {"method": "r²SCAN", "program": "dft", "energy_above_hull_meV_per_atom": 70, "magnetic_order": "none"}, "notes_on_the_results": {"notes": ["Relaxing moves the nearest atoms: 7 O by between 0.04 Å inwards and 0.57 Å outwards. The only distance that shortens by 0.4 Å or more, to under 3.6 Å, is O–Sr, from 3.25 to 2.62 Å.", "The crystal's gap in r²SCAN is 4.96 eV, and the vacancy leaves 2.0 empty states about 0.2 eV above the valence band. Its filled levels lie up to about 0.1 eV above the valence band.", "Many real oxides, nitrides and halides trap a hole on one or two anions beside a cation's vacancy, and a functional without exact exchange tends to spread it. So such a vacancy's empty levels may lie much deeper in the gap, and nothing here shows that it is a shallow acceptor.", "A learned potential (PET-OMat) gave DFT its first guess. It also pushed the atoms around this vacancy to look for other minima, and the lowest that it reached in that way led DFT to the same energy as another starting structure. From the undistorted crystal, DFT reached the same energy. Four further starting structures for DFT had a new bond between two of the vacancy's anions. Those gave no clearly lower form. Also relaxed: the same site from a starting structure with bonded anions, 1.20 eV higher (its largest move is B's 1.17 Å and its shortest new contact is B–O at 1.51 Å).", "The remaining notes are on the crystal's structure and ground state.", "The crystal's relaxation moved far from the starting structure.", "Another structure of this formula, one from OQMD in space group Pccn too but with its atoms arranged differently, lies 69 meV per atom below the crystal."]}, "run_times": {"this_property": ["The learned potential PET-OMat, relaxations of a supercell with a vacancy (111 atoms, 1 defect position): 5.0 min on 16 vCPUs (AMD EPYC).", "r²SCAN relaxation in a fixed cell, 14 runs (4 k-points): from 29 s (112 atoms, 6 steps) to 90 s (111 atoms, spin-polarised, 9 steps) on 16 vCPUs (AMD EPYC), summing to 14 min.", "r²SCAN single point, 28 runs: from 16 s (56 atoms, 32 k-points) to 1.9 min (111 atoms, 16 k-points, spin-polarised) on 16 vCPUs (AMD EPYC), summing to 22 min.", "r²SCAN single point (56 atoms, 8 k-points): 16 s on 4 vCPUs (AMD EPYC).", "Together these used 11 vCPU-hours.", "Its runs, timed or not, include those on the perfect crystal, but not any shared ones behind its element's energy."]}}